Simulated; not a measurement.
{"formula": "Rb2NaEuF6", "space_group": "I4/m", "property": "electric field gradients and quadrupole couplings", "method": {"name": "r²SCAN", "program": "dft", "known_error": "In our tests on 74 crystals, none a known magnet or with a U, 83 quadrupole couplings lay typically 10% from the measured ones, but small ones can be far off, and in four salts with nearly degenerate d orbitals Fe's Mössbauer splittings were mostly 1.6 to 3 times too large."}, "notes": ["The gradients are for atoms at rest. Vzz is the tensor's principal value of largest size. A coupling is the size of eQVzz/h, for the isotope's tabulated quadrupole moment Q (Stone, IAEA, INDC(NDS)-0833, 2021). A site's number counts its element's sites in the structure's order.", "Spin–orbit coupling is left out, which can move the gradients at and beside Eu. In our tests it moved some heavy elements' by next to nothing, and Bi's in Bi₂Se₃ by over half.", "The remaining notes are on the crystal's structure and ground state.", "r²SCAN puts Eu's filled 4f levels too high, which narrows the gap of a compound of divalent Eu or closes it, and its volume can be 5% too small. It also binds trivalent Eu too weakly, by about 0.6 eV for each Eu atom beyond its usual error, in our test against measurement.", "Beside the open 4f shell of trivalent Ce, Eu or Yb, the gap in r²SCAN usually opens at the 4f levels, and was 4 to 8 times too narrow in our tests on five oxides.", "r²SCAN can choose the wrong magnetic order, or give one to a crystal that really has none."], "caution": "Some of these results are doubtful; see the notes after them.", "structure": {"cell": {"a": 6.253, "c": 9.046}, "sites": [["Rb", "4d", 0, 0.5, 0.25], ["Na", "2a", 0, 0, 0], ["Eu", "2b", 0, 0, 0.5], ["F", "4e", 0, 0, 0.2529], ["F", "8h", 0.2105, 0.2967, 0]], "relaxed_in": "r²SCAN", "starting_structure": "a calculated one, made by putting other elements into a structure from the Materials Project or the Crystallography Open Database and relaxing it with the learned potential PET-OMat"}, "values": {"sites": {"Rb": {"Vzz_1e21_V_per_m2": -2.37, "asymmetry": 0.1, "isotope": "87Rb", "quadrupole_coupling_size_MHz": 7.65, "highest_NQR_line_MHz": 3.83}, "Na": {"Vzz_1e21_V_per_m2": -0.053, "asymmetry": 0.41, "Vzz_axis": "at right angles to c", "isotope": "23Na", "quadrupole_coupling_size_MHz": 0.134, "highest_NQR_line_MHz": 0.069}, "Eu": {"Vzz_1e21_V_per_m2": null}, "F1": {"Vzz_1e21_V_per_m2": 0.35, "asymmetry": 0.55}, "F2": {"Vzz_1e21_V_per_m2": 1.12, "asymmetry": 0.25}}}, "ground_state": {"method": "r²SCAN", "program": "dft", "energy_above_hull_meV_per_atom": 25, "magnetic_order": "ferromagnetic", "kind_of_order_is_decided_in_this_method": false}, "notes_on_the_results": {"notes": ["In 10²¹ V/m², Vzz comes out as −3.14 (asymmetry 1.00) at Eu. That isn't given as a value, since the f shell isn't half full, and this calculation can't be relied on for which of its orbitals are filled.", "The gradients are those of the magnetic state, whose order, uneven filling of the orbitals or slight distortion can give a site a gradient or an asymmetry that the structure's symmetry forbids. Where it makes a site's atoms differ, the largest is given. Vzz runs from +1.04 to +1.12 at F2. An NQR line leaves out the hyperfine field of that order, which would split it.", "Where the asymmetry is near 1, Vzz's sign and axis say little.", "The remaining notes are on the crystal's structure and ground state.", "Its Eu has a moment of about 6 μB, which marks it as trivalent, or nearly so. The real trivalent ion has no moment in its ground state, since its orbital moment, which is left out here, cancels its spin. r²SCAN also puts its one empty majority-spin 4f level at or just above the Fermi level, which closes any real gap or makes it far too narrow.", "The magnetic order is undecided, since the lowest states are too close to rank with confidence.", "A distortion to a lower symmetry strains the crystal by up to 0.5% and shifts atoms by up to 0.02 Å, which is averaged out in the structure that is given."]}, "run_times": {"this_property": ["r²SCAN single point with electric field gradients (10 atoms, 192 k-points, spin-polarised): 26 s on 16 vCPUs (Intel Xeon)."]}}